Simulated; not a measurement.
{"subject": "Segregation of W in place of Al to the coincidence interface of NiAl(110) with O-terminated α-quartz SiO2(0001)", "series": ["Guests in place of Al at the coincidence interface of NiAl(110) with O-terminated α-quartz SiO2(0001), in which the guest changes", "W in place of Al at the interfaces of NiAl (CsCl type), in which the other material or the faces that meet changes"], "method": "Plane-wave PAW r²SCAN, at a cutoff of 540 eV, with no spin–orbit coupling, zero-point energy or entropy. The periodic cell has 320 sites and one guest for every 1.74 nm² of the interface, 8.6 Å from its images. Its size is fixed, and its second interface, whose atoms are held, is 12.1 Å away across the NiAl. The learned potential PET-MAD proposed forms at the interface from 130 starts. r²SCAN relaxed 9 of those forms, mostly the likeliest to be lowest. The perfect crystal, in a cell of 128 sites, was searched likewise. Throughout, the perfect crystal included, the guest replaces one Al atom. It may prefer another sort of site, which isn't compared here. A guest beside a vacancy wasn't tried, and a large one may lie lower there. Nor was it tried on the sites of the SiO2 or inside that, where it may lie lower. Relaxations ran to 0.015 eV/Å, looser than the program's default, on 2 k-points with a Gaussian smearing of 0.25 eV. Each energy is a single point on 14 k-points, at a smearing of 0.15 eV, with a search for lower electronic states, extrapolated to no smearing. In those the program solves a few k-points and interpolates to the rest, which isn't its default, and the search's trials take a coarser mesh. The other cells' meshes are about as dense. The other methods are such single points on r²SCAN's lowest structures, scaled to their own volume of NiAl: PBEsol (510 eV, lengths × 0.9993) and RPBE (510 eV, lengths × 1.0186). Neighbours are an element's atoms up to 1.25 times as far as its nearest. A Bader charge is left out where the program warned that the basins are ill-defined. A segregation energy is a form's energy less that of the guest's lowest form in the perfect crystal, so a negative one means that the interface binds it. Whether the guest would dissolve or precipitate isn't tested.", "known_errors": "In our tests on 6 cases at interfaces, twice the area moved the lowest segregation energy by 0.04 eV on average (8% of the mean size, and at most 0.11 eV), and the change in the work of separation by 0.07 eV on average (8% of the mean size, and at most 0.18 eV). Harder searches on other potentials found a form over 0.05 eV lower, in the bulk or at the interface, in none of 20 random cases, and on the faces in 4 of 20. None of those tests had a compound wire or SiO2. ", "lab_check": "Too few measurements could be compared to pass or fail our segregation energies at interfaces. Against the only one, a loosely measured enthalpy at Al's interface with Al₂O₃, r²SCAN bound the guest too weakly, by 57% of the measured size.", "clean_interface": {"method": "r²SCAN", "surface_cells_of_wire_and_partner": [15, 8], "angle_between_their_shortest_lattice_vectors_deg": 30.0, "wire_strain_percent": 0, "partner_principal_strains_percent": [2.9, 0.8], "wire_thickness_A": 12.1, "partner_thickness_A": 10.9, "wire_atoms_in_a_full_layer": 30, "wire_atoms_added_at_the_interface": 4, "wires_outer_layers": [{"atoms": 5, "spacing_from_the_partners_first_layer_A": 0.46}, {"atoms": 29, "spacing_from_the_partners_first_layer_A": 2.39}], "pairs_across_the_interface": {"Al-O": {"shortest_A": 1.72, "within_2.24_A": {"pairs_per_nm2": 14.4, "mean_A": 1.88}}, "Al-Si": {"shortest_A": 2.82}, "Ni-O": {"shortest_A": 2.18, "within_2.28_A": {"pairs_per_nm2": 1.1, "mean_A": 2.21}}, "Ni-Si": {"shortest_A": 3.21}}, "work_of_separation_J_m2": 5.68, "parted_face": "The faces keep the interface's own arrangement or number of atoms, so they aren't both perfect.", "work_of_adhesion_against_a_perfect_face_J_m2": 5.0, "work_of_parting_one_layer_within_the_wire_J_m2": 3.37, "bonds_that_the_partners_bare_face_formed_A": {"O-O": [1.44, 1.61, 1.61, 1.61, 1.61, 1.62, 1.62]}, "partner": "Every layer of it has distorted, by 0.31 to 1.19 Å.", "found_by": "learned potentials' searches over translations and the number of the wire's formula units, with the lowest forms relaxed in r²SCAN. The orientation and termination were chosen, and the interface was kept sharp.", "antisites": "The clean interface already has Ni on sites of the crystal's Al (1.3 to 1.6 Å from the plane). Sites here are named by their atoms in the clean cell. So a guest or vacancy in such an atom's place is really on the other sublattice, and its binding includes that antisite's removal, while the other element in its place restores the crystal's order."}, "in_the_perfect_crystal": [{"form": "in place of Al", "r²SCAN": {"site_without_the_guest": {"neighbours": "8 Ni at a mean 2.48 Å and 6 Al at a mean 2.86 Å", "Voronoi_volume_A3": 11.7}, "guest_to_neighbours_A": {"Ni": [2.48, 2.48, 2.48, 2.48, 2.49, 2.49, 2.49, 2.49], "Al": [2.89, 2.89, 2.89, 2.89, 2.89, 2.89]}, "guest_Voronoi_volume_A3": 11.9, "largest_move_of_the_host_A": 0.02, "guest_Bader_charge_e": 0.41, "guest_Hirshfeld_moment_muB": 0.0}, "PBEsol": {"guest_Hirshfeld_moment_muB": 0.0}, "RPBE": {"guest_Hirshfeld_moment_muB": 0.0}}], "at_the_interface": [{"form": "in place of Al, 3.5 Å from the plane", "such_places_per_nm2": 0.57, "r²SCAN": {"site_without_the_guest": {"neighbours": "9 Ni at a mean 2.48 Å and 4 Al at a mean 2.85 Å", "Voronoi_volume_A3": 11.3}, "guest_off_that_site_A": 0.32, "guest_to_neighbours_A": {"Ni": [2.38, 2.41, 2.45, 2.52, 2.54, 2.55, 2.58, 2.58, 2.61, 2.64], "Al": [2.94, 2.95, 2.99, 3.0, 3.33]}, "guest_Voronoi_volume_A3": 11.9, "largest_move_of_the_host_A": 0.52, "guest_Bader_charge_e": 0.7, "guest_Hirshfeld_moment_muB": 0.0, "segregation_energy_eV": -0.71}, "PBEsol": {"guest_Hirshfeld_moment_muB": 0.0}, "RPBE": {"guest_Hirshfeld_moment_muB": 0.0}}, {"form": "in place of Al, 3.3 Å from the plane", "such_places_per_nm2": 0.57, "r²SCAN": {"site_without_the_guest": {"neighbours": "8 Ni at a mean 2.44 Å and 6 Al at a mean 2.92 Å", "Voronoi_volume_A3": 11.5}, "guest_to_neighbours_A": {"Ni": [2.31, 2.4, 2.46, 2.47, 2.51, 2.51, 2.56, 2.58], "Al": [2.85, 2.89, 2.91, 2.93, 2.96, 3.04]}, "guest_Voronoi_volume_A3": 11.9, "largest_move_of_the_host_A": 0.16, "guest_Bader_charge_e": 0.48, "guest_Hirshfeld_moment_muB": 0.0, "segregation_energy_eV": -0.62}}, {"form": "in place of Al, 3.3 Å from the plane", "such_places_per_nm2": 0.57, "r²SCAN": {"site_without_the_guest": {"neighbours": "9 Ni at a mean 2.49 Å and 5 Al at a mean 2.92 Å", "Voronoi_volume_A3": 11.5}, "guest_to_neighbours_A": {"Ni": [2.37, 2.43, 2.48, 2.49, 2.5, 2.51, 2.52, 2.57, 2.59], "Al": [2.84, 2.9, 2.97, 3.0, 3.07]}, "guest_Voronoi_volume_A3": 11.8, "largest_move_of_the_host_A": 0.16, "guest_Bader_charge_e": 0.58, "guest_Hirshfeld_moment_muB": 0.0, "segregation_energy_eV": -0.58}}, {"form": "in place of Al, 1.2 Å from the plane", "such_places_per_nm2": 0.57, "r²SCAN": {"site_without_the_guest": {"neighbours": "1 O at a mean 1.78 Å and 7 Ni at a mean 2.58 Å", "Voronoi_volume_A3": 12.2}, "guest_to_neighbours_A": {"O": [1.9], "Ni": [2.42, 2.44, 2.51, 2.55, 2.58, 2.59, 2.65]}, "guest_Voronoi_volume_A3": 12.2, "largest_move_of_the_host_A": 0.2, "guest_Bader_charge_e": 1.05, "guest_Hirshfeld_moment_muB": 0.0, "segregation_energy_eV": -0.45}}, {"form": "in place of Al, 1.0 Å from the plane", "such_places_per_nm2": 0.57, "r²SCAN": {"site_without_the_guest": {"neighbours": "1 O at a mean 1.87 Å and 6 Ni at a mean 2.58 Å", "Voronoi_volume_A3": 12.8}, "guest_to_neighbours_A": {"O": [1.88], "Ni": [2.47, 2.48, 2.49, 2.51, 2.61, 2.67]}, "guest_Voronoi_volume_A3": 12.2, "largest_move_of_the_host_A": 0.65, "guest_Bader_charge_e": 0.78, "guest_Hirshfeld_moment_muB": 0.0, "segregation_energy_eV": -0.3}}, {"form": "in place of Al, 0.9 Å from the plane", "such_places_per_nm2": 0.57, "r²SCAN": {"site_without_the_guest": {"neighbours": "1 O at a mean 1.82 Å", "Voronoi_volume_A3": 13.4}, "guest_to_neighbours_A": {"O": [1.92], "Ni": [2.47, 2.5, 2.54, 2.54, 2.61, 2.68]}, "guest_Voronoi_volume_A3": 13.1, "largest_move_of_the_host_A": 0.65, "guest_Bader_charge_e": 0.9, "guest_Hirshfeld_moment_muB": 0.0, "segregation_energy_eV": -0.26}}, {"form": "in place of Al, 1.3 Å from the plane (the roomiest site)", "such_places_per_nm2": 0.57, "r²SCAN": {"site_without_the_guest": {"neighbours": "7 Ni at a mean 2.51 Å, 4 Al at a mean 2.99 Å and 2 O at a mean 3.17 Å", "Voronoi_volume_A3": 15.5}, "guest_to_neighbours_A": {"Ni": [2.41, 2.45, 2.48, 2.49, 2.5, 2.5, 2.52], "Al": [2.9, 2.92, 3.01, 3.23], "O": [3.04, 3.31]}, "guest_Voronoi_volume_A3": 15.1, "largest_move_of_the_host_A": 0.17, "guest_Bader_charge_e": 0.61, "guest_Hirshfeld_moment_muB": 0.0, "segregation_energy_eV": 0.14}}, {"form": "in place of Al, 0.8 Å from the plane, towards the SiO2 (the tightest site)", "such_places_per_nm2": 0.57, "r²SCAN": {"site_without_the_guest": {"neighbours": "4 O at a mean 1.91 Å", "Voronoi_volume_A3": 9.9}, "guest_to_neighbours_A": {"O": [1.91, 1.92, 2.13], "Ni": [2.24, 2.63]}, "guest_Voronoi_volume_A3": 10.9, "largest_move_of_the_host_A": 0.65, "guest_Bader_charge_e": 1.37, "guest_Hirshfeld_moment_muB": 0.33, "segregation_energy_eV": 1.63}}], "lowest_form": {"segregation_energy_eV": {"r²SCAN": -0.71, "PBEsol": -0.62, "RPBE": -0.68}, "agreement": "The methods agree on the sign. In r²SCAN, PBEsol and RPBE the interface binds the guest. They span 0.09 eV, or 13% of the largest."}, "cohesion": {"method": "The cell is parted between its two materials by 13 Å of vacuum, with a dipole correction, and relaxed. The change in the work of separation is the guest's energy on the faces less that in its lowest form at the interface (Rice and Wang's measure), so a positive one strengthens it and a negative one embrittles it. This is ideal brittle parting, with no plasticity, and it matters only as far as the guest gathers there. r²SCAN relaxed 3 of the potential's forms on the faces. The two materials stay joined at the cell's second interface.", "lab_check": "This sort missed its lab check, of the sign of a guest's effect on adhesion. With the guest in the lowest form that counted on either face, r²SCAN (in some cases r²SCAN+rVV10) had the right sign in 12 of 13 cases where it lowers a measured adhesion, and in 6 of 11 where it raises one (3 of 11 before we found values on oxides' faces unsound, and stopped counting them). With the guest kept on the wire's face those were 9 of 13 and 9 of 11. Most of the measurements are loose, and a bare face can be far more reactive than a real one.", "doubts": ["The bare oxygen-rich face is far more reactive than a real one, and the lowest way of pairing its oxygens wasn't searched for.", "Some of these results are doubtful; see the notes after them."], "with_the_guest_on_the_face_of_the_wire": {"form": "in place of Al, 3.8 Å beneath the outermost plane of the face of NiAl", "r²SCAN": {"site_without_the_guest": {"neighbours": "10 Ni at a mean 2.52 Å and 5 Al at a mean 3.03 Å", "Voronoi_volume_A3": 11.7}, "guest_to_neighbours_A": {"Ni": [2.45, 2.47, 2.48, 2.48, 2.51, 2.55, 2.57, 2.57, 2.58, 2.59], "Al": [2.94, 2.95, 2.96, 3.01, 3.37]}, "guest_Voronoi_volume_A3": 11.8, "largest_move_of_the_host_A": 0.18, "guest_Hirshfeld_moment_muB": 0.0, "change_in_work_function_eV": 0.02, "segregation_energy_eV": -0.55}, "PBEsol": {"guest_Hirshfeld_moment_muB": 0.0}, "RPBE": {"guest_Hirshfeld_moment_muB": 0.0}, "change_in_work_of_separation_eV_per_guest": {"r²SCAN": 0.16, "PBEsol": 0.05, "RPBE": 0.22}, "at_this_coverage": {"r²SCAN": {"J_m2": 0.01, "percent_of_the_clean_work": 0.3}}, "agreement": "In r²SCAN and RPBE it raises the work of this parting, which may not be the easiest. In PBEsol the value is within 0.05 eV of zero. They span 0.17 eV, or 77% of the largest."}, "with_the_guest_on_the_face_of_the_other_material": "No value is given. That parting may be the easier one.", "notes_on_the_results": {"doubts": ["In r²SCAN, PBEsol and RPBE, on the faces, the cell without the guest is magnetic, and the guest can change its moments.", "The clean NiAl parts more easily within itself, so this isn't where the joint would break, and its own atoms may also gain by staying on the other face.", "So its faces are metastable, and the value of a guest that disturbs them is unsure by up to about 1.0 eV."]}}, "structure": {"about": "The lowest form at the interface, relaxed in r²SCAN, in Å, from the guest outwards. The interface is normal to z.", "cell": [[8.591, 0.0, 0.0], [0.0, 20.248, 0.0], [-0.206, -1.118, 22.998]], "atoms": "W 0.00 0.00 0.00; Ni 1.74 0.13 1.62; Ni 0.07 -1.84 1.56; Ni -1.73 -0.06 1.74; Ni -1.45 2.04 -0.27; Ni 1.52 2.04 -0.17; Ni -1.60 -1.98 -0.15; Ni 1.63 -1.98 -0.22; Ni -1.40 0.03 -2.17; Ni 1.41 -0.02 -2.20; Ni -0.07 1.94 1.79; Al -2.93 0.05 -0.28; Al 0.00 -2.01 -2.16; Al 0.03 2.03 -2.20; Al 2.98 0.01 -0.35; Al 0.12 -0.04 3.32; Al -0.05 -3.92 -0.01; Al -2.81 2.09 1.87; Al 2.85 -1.92 2.03; Al 0.03 4.02 -0.24; Al -2.83 -2.09 2.06; Al 2.77 2.23 2.10; Al -2.87 -2.02 -2.22; Al 2.86 2.02 -2.23; Al -2.87 2.05 -2.23; Al 2.93 -2.03 -2.24; O -1.50 -0.41 3.97; Al 0.02 -0.01 -4.29; Ni 4.25 0.07 1.70; Ni 1.53 -3.98 1.69; Ni -1.41 4.08 1.62; Ni 1.34 4.13 1.73; Ni -4.25 -2.09 -0.01; Ni 4.26 2.09 -0.17; Ni -1.40 -4.04 -2.12; Ni 1.43 -4.03 -2.12; O 1.07 -0.51 4.69; Ni 1.48 4.07 -2.18; Ni -1.41 4.11 -2.21; Ni -4.27 0.02 -2.38; Ni -1.40 2.01 -4.23; Ni 1.43 2.01 -4.24; Ni 1.43 -2.04 -4.26; Ni -1.38 -2.03 -4.28; Al -2.81 -4.08 -0.09; Al -2.87 4.08 -0.24; Al 2.87 4.10 -0.13; Al 2.93 -4.06 -0.16; Al -0.43 3.47 3.69; Al -2.81 -0.03 -4.32; O 2.60 -2.53 3.68; Al 2.84 -0.03 -4.33; O 2.78 2.05 4.03; Al 3.84 0.60 3.94; O -2.91 -3.27 3.43; Si -2.08 0.53 5.14; Si 2.11 -1.69 4.95; O -0.85 1.54 5.53; Al 0.02 4.05 -4.21; Al 0.02 -4.05 -4.23; O -3.35 1.35 4.67; O 1.03 3.94 4.51; Ni -4.21 4.12 1.71; Ni 1.38 -5.99 0.07; Ni -1.38 -6.07 -0.02; Ni -4.28 -4.16 1.80; Ni -4.24 -4.07 -2.15; Ni -1.46 6.09 -0.18; Ni 4.26 4.06 -2.17; Ni 1.52 6.11 -0.08; Al -0.03 6.09 1.76; Ni 4.27 2.00 -4.23; O -0.93 -3.52 5.22; Al 0.04 -6.04 -2.04; Ni -4.25 -2.04 -4.32; Si 2.19 3.09 5.17; O 3.48 -0.69 5.36; Al 0.01 -6.04 2.28; Al 0.06 6.09 -2.15; Al -2.79 -4.05 -4.20; Al -2.87 4.03 -4.18; Al 2.87 -4.04 -4.17; Si -2.10 -4.31 4.40; O -1.62 4.12 4.78; Al 2.86 4.04 -4.24; O -1.47 -5.44 3.35; Al -0.01 2.05 -6.23; Ni -1.35 -0.02 -6.44; Al 0.05 -2.05 -6.30; Ni 1.37 0.00 -6.50; O 1.53 -2.72 6.06; O -2.61 -0.38 6.39; O 1.59 2.19 6.39; Al -2.80 -6.07 -2.07; Al 2.87 -6.06 -2.05; Al 2.87 -6.07 2.05; Si 0.09 1.78 6.85; Al -2.77 -6.18 2.06; Al 2.88 6.11 -2.11; Al -2.89 6.09 -2.14; Al -2.77 6.15 2.18; Al -2.88 2.00 -6.17; Al 2.95 6.05 2.32; Al 2.85 2.00 -6.24; Al -2.83 -2.06 -6.33; Al 2.90 -2.07 -6.30; Si 0.05 -3.28 6.50; Ni -4.23 -6.07 -0.03; Ni 1.41 -6.06 -4.08; Ni -1.35 -6.09 -4.08; Ni -4.29 6.13 -0.02; Ni -1.43 6.08 -4.14; Ni 1.49 6.08 -4.20; O 1.60 -6.53 3.41; Ni -1.44 4.05 -6.24; Ni 1.41 4.09 -6.29; Ni 1.41 -4.08 -6.36; Ni 4.32 -0.05 -6.36; O 0.11 0.41 7.68; Ni -1.31 -4.08 -6.46; O 3.34 4.08 5.72; O -0.55 -2.19 7.54; Si -2.02 5.58 5.20; Si -4.18 -0.57 6.77; O -2.38 6.57 3.96; Al 0.05 -8.07 -0.11; O -3.07 -5.13 5.44; Al 0.07 8.11 -0.18; O -0.59 2.97 7.69; O 3.21 6.60 4.03; Ni 1.39 8.06 1.86; Ni -1.34 -8.14 1.74; Ni -4.24 -6.07 -4.05; Ni -1.34 8.17 1.67; Ni -1.60 2.09 -8.05; Ni -1.37 -8.10 -2.07; Ni -1.41 8.09 -2.14; Ni 1.45 -8.09 -2.11; Ni 4.26 6.07 -4.13; Ni 1.42 -8.18 1.81; Ni 1.40 2.25 -8.10; Ni 1.48 8.12 -2.15; Si -0.24 -0.92 8.51; Ni 4.31 3.99 -6.24; Al -2.82 -8.09 -0.10; Al 2.86 -8.08 -0.08; O 3.89 0.67 7.64; Ni 4.34 -4.10 -6.19; Ni 1.56 -2.05 -8.20; Ni -1.39 -2.19 -8.20; Al -2.86 8.12 -0.14; O 2.97 -5.89 5.54; Al -0.01 6.11 -6.09; O 0.18 -4.70 7.24; Al 2.86 8.17 -0.07; Al 0.01 0.21 -8.67; O -0.72 6.57 5.65; Al 0.04 -6.10 -6.22; O 4.13 -1.97 7.44; Al -0.76 7.80 4.00; Al -2.80 -0.02 -8.39; Al 2.86 0.08 -8.41; Si 2.12 -7.11 4.89; O -3.10 5.50 6.40; Al 2.87 -6.09 -5.97; Al -2.74 -6.11 -6.04; Al -2.90 6.03 -6.05; O -3.73 3.15 7.58; O 1.05 8.01 4.02; Al 0.05 -8.11 -4.13; Al 0.02 8.09 -4.19; Al 2.95 6.09 -6.27; Si -4.28 4.51 6.92; Ni -4.29 -8.09 1.77; Si 2.32 7.60 4.91; Ni -4.26 8.13 1.74; Ni -4.27 -8.06 -2.06; Al -0.16 4.20 -8.37; Ni 4.35 2.06 -8.09; O 0.78 -7.43 5.72; Ni 4.29 8.14 -2.10; Al -2.80 -8.10 -4.08; Al 2.87 -8.09 -4.07; O 1.09 -1.16 9.39; Al -2.85 8.10 -4.13; Ni 4.27 -1.95 -8.31; Al 2.90 8.10 -4.14; O -1.57 -0.70 9.41; Si -4.27 -5.68 6.41; O 0.20 5.49 7.84; O 1.77 7.00 6.32; Si -0.33 4.21 8.68; Al 2.90 4.15 -8.27; Si 0.29 6.79 6.94; Al -2.91 -4.14 -8.29; Si -4.24 1.95 8.53; O 4.06 -4.59 7.57; Al 0.07 -4.38 -8.72; Al 2.98 -4.22 -8.29; Al -2.97 4.22 -8.31; O -0.57 -1.01 -9.84; Si 4.12 -3.24 8.43; O 0.61 1.47 -9.85; O -2.98 1.54 9.42; Ni 1.30 6.03 -8.00; O 3.02 -8.42 4.81; Ni -1.50 6.20 -7.91; Si -0.29 -5.74 8.38; O 3.08 2.43 9.40; Ni 1.42 -10.09 -0.16; Ni -1.29 -8.10 -6.09; Ni -1.41 10.13 -0.13; Ni 1.72 -6.22 -7.95; O 2.79 -3.15 9.35; O -3.11 -3.12 9.30; Al 0.07 -10.12 1.94; Ni 1.55 8.09 -6.22; O 3.56 5.40 8.05; Ni -1.51 8.11 -6.22; Al 0.02 10.12 -2.16; Ni 1.47 -8.14 -6.23; Ni -1.63 -6.23 -8.14; O -1.60 -8.57 5.71; O 0.75 -3.22 -9.90; O 3.52 1.13 -9.78; O 0.81 3.80 9.73; O -1.04 9.25 4.88; Si -0.31 -8.20 6.61; O -3.46 -0.78 -9.94; Si -2.12 0.53 10.32; O -0.73 -7.17 7.77; O -1.72 4.59 9.39; O -1.61 -5.22 9.14; Si 2.16 -1.98 10.27; Ni 2.89 -10.15 1.77; Al -2.87 -10.11 2.14; Al -2.82 10.14 -2.13; Al 2.89 10.15 -2.13; Ni 4.34 -6.20 -7.75; O -3.98 -7.10 7.17; O -0.33 3.95 -10.09; Ni 4.27 -8.08 -5.97; Ni -4.23 -10.08 -0.15; O -0.79 1.24 10.87; O 3.20 9.01 5.42; Ni 1.43 10.10 -4.18; Si 0.25 -2.00 -10.84; Ni -1.40 10.11 -4.20; Ni 4.34 8.14 -6.11; Si 2.08 3.13 10.45; Al 3.51 -9.82 3.93; O 0.93 -5.90 9.40; Ni -3.88 6.69 -8.02; O -3.26 -9.87 4.01; Si -2.16 -4.10 10.15; O -0.20 8.10 7.74; Si 0.35 2.73 -10.87; O 4.25 -3.89 -9.64; O 3.41 -1.10 10.80; O 4.20 4.52 -9.62; O -0.89 -3.42 10.87; O -0.38 -5.64 -9.93; Al 0.07 8.16 -8.10; Si -2.20 -10.01 5.26; O 1.62 -1.38 -11.41; Si -4.12 0.38 -10.88; Al -0.03 -8.27 -8.26; Ni -4.22 10.14 -4.11; Ni -2.84 -8.28 -7.85; Si 3.83 6.78 8.83; O -2.85 1.22 -11.43; Al 0.00 10.09 -6.20; O 3.98 8.06 7.84; O -3.04 9.60 6.49; O 0.28 -9.55 7.29; O 1.79 3.13 -11.50; Si -2.39 5.58 10.47; Al 3.12 -8.24 -8.34; Al 2.69 7.99 -8.74; Al 2.95 10.14 -6.02; O 2.48 7.04 9.70; Al -2.81 10.17 -6.23; O 1.07 7.40 -9.71; O -3.41 6.63 9.74; Si 4.02 9.35 6.88; O 2.95 -7.58 9.21; Si 4.12 -8.18 8.28; O 2.81 4.34 11.22; Si 2.05 -6.70 10.23; Al -2.52 8.54 -8.69; Al -3.44 -6.97 -9.75; O -3.09 -4.71 11.30; O 2.95 -5.55 10.96; O 3.51 -9.53 7.57; Si -4.08 -4.51 -11.17; Si 0.04 9.56 8.41; O 3.80 7.12 -9.86; Si 4.14 5.78 -10.68; Si 0.12 -6.85 -10.90; Ni 1.66 10.06 -7.90; O 0.28 -8.17 -9.99; O -1.15 6.31 11.22; O -3.18 -8.59 9.15; O -0.91 8.84 -9.57; O -3.60 -6.02 -11.15; O -3.02 5.88 -11.42; Ni 4.15 9.82 -7.98; O 1.38 9.45 9.32; Si 0.03 8.18 -10.75; Si 1.95 8.40 10.40; O 3.95 -8.32 -10.08; O -1.19 -8.22 10.91; O 1.32 -7.62 11.35; Si -2.14 -9.29 10.16; O -1.24 -10.34 9.32; O 0.74 8.08 11.42; O -3.48 9.55 -9.83; O 3.23 9.01 11.14; O -2.95 -10.14 11.28; Si -4.00 10.64 -10.88"}, "run_times": ["relaxations with the learned potential PET-MAD, which propose the guest's sites, 3 runs (128 to 320 atoms): 45 to 2,242 s each on 16 vCPUs (AMD EPYC, Intel Xeon).", "r²SCAN relaxation, 2 runs (128 atoms): 140 to 168 s each on 8 vCPUs (AMD EPYC, Intel Xeon).", "r²SCAN single point, with a search for lower electronic states, in the DFT code, 3 runs (128 to 320 atoms): 41 to 485 s each on one H100.", "r²SCAN single point, with a search for lower electronic states, in the DFT code (128 atoms): 336 s on 16 vCPUs (AMD EPYC).", "PBEsol stresses of the perfect crystal, for its lattice, in the DFT code (2 atoms): 5 s on 16 vCPUs (AMD EPYC).", "PBEsol single point, with a search for lower electronic states, in the DFT code (128 atoms): 401 s on 16 vCPUs (Intel Xeon).", "PBEsol single point, with a search for lower electronic states, in the DFT code, 3 runs (128 to 320 atoms): 19 to 124 s each on one H200.", "RPBE stresses of the perfect crystal, for its lattice, in the DFT code (2 atoms): 7 s on 16 vCPUs (AMD EPYC).", "RPBE single point, with a search for lower electronic states, in the DFT code (128 atoms): 235 s on 16 vCPUs (Intel Xeon).", "RPBE single point, with a search for lower electronic states, in the DFT code, 3 runs (128 to 320 atoms): 23 to 160 s each on one H100.", "r²SCAN relaxation, 2 runs (320 atoms): 22 to 61 s each on one H200.", "r²SCAN relaxation, 14 runs (320 atoms): 363 to 1,033 s each on 16 vCPUs (AMD EPYC, Intel Xeon, Intel Xeon Platinum 8375C).", "r²SCAN single point, with a search for lower electronic states, in the DFT code, 2 runs (320 atoms): 98 to 514 s each on one H200.", "r²SCAN single point, with a search for lower electronic states, in the DFT code, 7 runs (320 atoms): 1,335 to 1,942 s each on 32 vCPUs (AMD EPYC, Intel Xeon).", "r²SCAN single point, with a search for lower electronic states, in the DFT code, in which at least one calculation stopped for want of memory (320 atoms): 2,252 s on 32 vCPUs (Intel Xeon).", "PBEsol single point, with a search for lower electronic states, in the DFT code, 2 runs (320 atoms): 48 to 135 s each on one H100.", "RPBE single point, with a search for lower electronic states, in the DFT code, 2 runs (320 atoms): 40 to 150 s each on one H200.", "r²SCAN relaxation, 5 runs (320 atoms): 74 to 119 s each on one H100."]}